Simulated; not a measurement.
{"formula": "FrRb2PtO4", "space_group": "Immm", "property": "refractive index and optical absorption", "method": {"name": "r²SCAN by independent particles, moved to HSE06's gap, without excitons, local fields, phonons or spin–orbit coupling", "program": "dft", "known_error": "We have no test on magnets, and in our tests on 54 other crystals with direct gaps over 1.2 eV, it missed the refractive index measured below the gap by 3% on average."}, "notes": ["Spin–orbit coupling, which is left out, may change the gap and this spectrum.", "The onsets share the error of HSE06's gap. In our one test on a magnet of a 4d or 5d metal HSE06's gap was about 2 eV wider than the measured one, and in 44 magnetic insulators of 3d metals it missed by 0.7 eV on average.", "The remaining notes are on the crystal's structure and ground state.", "Nearly all the compounds of Fr from which the hull is built are copies of like elements' compounds, so a missing competing phase is likelier than usual.", "With spin–orbit coupling a gap in r²SCAN is usually too narrow, so it needn't be nearer the real one than the gap without.", "The magnetic orders were compared without spin–orbit coupling, which is strong on Pt, and can change which is lowest.", "r²SCAN can choose the wrong magnetic order, or give one to a crystal that really has none."], "caution": "Some of these results are doubtful; see the notes after them.", "structure": {"cell": {"a": 4.289, "b": 6.647, "c": 12.372}, "sites": [["Fr", "2a", 0, 0, 0], ["Rb", "4j", 0.5, 0, 0.2741], ["Pt", "2c", 0.5, 0.5, 0], ["O", "8l", 0, 0.1998, 0.3915]], "relaxed_in": "r²SCAN", "starting_structure": "a guess, made by putting other elements into another crystal's structure, with its cell estimated from like compounds, by learned potentials and a fit to DFT's volumes"}, "values": {"refractive_index_at_long_wavelengths": 2.07, "electronic_permittivity": 4.31, "refractive_index_at_589_nm": 2.4, "refractive_index_at_589_nm_by_polarisation": {"along a": 1.89, "along b": 2.73, "along c": 2.5}, "birefringence_at_long_wavelengths": 0.544, "birefringence_at_589_nm": 0.84, "abbe_number": null, "onset_of_direct_absorption_at_1_per_μm_eV": 2.24, "onset_above_band_gap_eV": 0.06, "onset_of_direct_absorption_at_10_per_μm_eV": 2.42, "direct_absorption_at_589_nm_per_μm": 0, "efficiency_of_an_ideal_solar_cell_0.5_μm_thick_by_direct_absorption_percent": 13.1}, "ground_state": {"method": "r²SCAN", "program": "dft", "energy_above_hull_meV_per_atom": 0, "magnetic_order": "antiferromagnetic"}, "notes_on_the_results": {"notes": ["Every transition is moved up by 1.22 eV, which makes the least direct gap 2.22 eV, as in HSE06. The band gap in HSE06 is 2.17 eV, and without phonons nothing is absorbed between the two.", "The transition across r²SCAN's least direct gap is forbidden or nearly so: its Kane energy 2|p|²/m is under 0.01 eV. The first transition at that point whose mean Kane energy is 1 eV or more lies 1.58 eV higher.", "Some polarisation reaches 1 per μm at 2.23 eV, and at 2.41 eV all of them do, a spread of 0.18 eV. By axis, it is first reached at 2.26 eV along a, 2.23 eV along b and 2.41 eV along c.", "Up to 9 eV, the mean ε₂, smoothed by 0.1 eV, has 6 peaks, of which the lowest in energy and the most prominent are 1.6 at 2.4 eV, 8.3 at 3.1 eV, 4.8 at 3.9 eV and 7.0 at 8.6 eV.", "The mean index doesn't rise from 656 nm to 486, where it is 2.28 and 2.25, so it has no Abbe number.", "Sunlight (AM1.5G) offers 11.1 mA/cm² above the band gap of 2.17 eV, of which a film 500 nm thick on a mirror, with no reflection at its front, absorbs 7.6 by direct transitions. With only the radiative loss of a perfect absorber with that gap, a film's efficiency would be 13.1%. That is as uncertain as the absorption near the edge.", "The shift exceeds the gap that it corrects, so the strength of the absorption near the edge is uncertain. Where that absorption is strong, the index is uncertain too, even at long wavelengths. In a magnet one shift for all transitions is crude, and those within an ion's own shell, which colour many such crystals, are missing. If p, d or f levels of Pt form a band edge, spin–orbit coupling mixes them, which can brighten a weak or forbidden transition, though not one that parity forbids, and can shrink the spread between polarisations.", "The remaining notes are on the crystal's structure and ground state.", "Without a U, the gap in r²SCAN of a compound with moments on an open d shell can be several times too narrow."]}, "run_times": {"this_property": ["HSE06 single point with band energies (16 atoms, 30 k-points, bands at 5 k-points, spin-polarised): 42 s on 32 vCPUs (Intel Xeon).", "r²SCAN single point with independent-particle optics, 2 runs (16 atoms, 144 k-points, spin-polarised): 35 s (1 k-point for the optics, 34 empty bands) and 16 min (77 empty bands, k·p interpolation between the k-points) on 16 vCPUs (Intel Xeon).", "Together these used 4.8 vCPU-hours."]}}